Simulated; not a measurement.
{"material": "Ibam V₆Si₅(011) on Im-3m Na(110)", "family": "joints between two conductors", "design": {"substrate": "Na", "film": "V6Si5", "fit": 1}, "method": "One abrupt interface between two stoichiometric slabs in vacuum, at 0 K, with the film strained to the substrate. Indices are on the axes of each space group's standard setting. Each crystal was relaxed beforehand in r²SCAN+rVV10 in VASP. The learned potential PET-MAD ranked its faces and endings, and with D3 chose the arrangement, and but for magnetic metals and some other magnets set the film's thinning and inner displacements and each slab's far face, which DFT holds as they are. r²SCAN+rVV10 in our DFT code (PAW, 480 eV, dipole correction) relaxed up to 6 Å on each side of the interface, and the same atoms of each slab alone, for up to three pairs of endings. The values are those of the pair with the highest work of separation less the cost of its two cuts, which is the potential's less what the bare slabs gain in DFT.", "check_against_measurements": {"summary": "The works were compared with published values for 30 pairs. The 6 pairs of solid elements, whose values rest on estimated surface energies, were 0.27 J/m² off (root mean square), but the 24 of a metal on a carbide, nitride or boride, mostly measured as liquid drops and then raised by 28% (the median by which the solid metals' calculated surface energies exceed their liquids' measured surface tensions), were 1.3 J/m² too high on average, and their differences hardly beat predicting none (1.15 against 1.26 J/m²). The work functions of 41 faces, nearly all of elements, were 0.31 eV off, and 0.11 eV too low on average. Works between other compounds, and the distance, are unchecked. About a fifth of the library was added after this comparison: most of its magnets, ordered alloys and semimetals, every crystal of over 24 atoms, and those with Pr, Nd or a noble gas.", "properties": {"work of separation": {"bar": "missed, with an error in a change of 1.18 J/m², against a bar of 0.45 and 1.44 for predicting no change", "least_change_taken_as_resolved": "1.45 J/m²"}, "contact potential": {"bar": "missed, with an error in a change of 0.41 eV, against a bar of 0.30 and 0.82 for predicting no change", "least_change_taken_as_resolved": "0.45 eV"}}}, "warnings": ["Nothing tests how far the two crystals would react in time, or whether this interface could be grown. Other faces, endings or oxygen contents can give very different values."], "caution": "Some of these results are doubtful; see the notes after them.", "substrate": {"formula": "Na", "space_group": "Im-3m", "lattice_lengths_A": [4.183, 4.183, 4.183], "face": "(110)", "cells_in_the_ending": 1, "outer_planes_before_relaxing": "Na, Na at 3.0 Å", "bare_work_function_eV": 2.96}, "film": {"formula": "V6Si5", "space_group": "Ibam", "lattice_lengths_A": [7.438, 15.801, 4.793], "face": "(011)", "cells_in_the_ending": 1, "outer_planes_before_relaxing": "Si₂, V at 0.5 Å, V₂Si at 0.9 Å, V₂Si at 1.4 Å (the cut goes through a plane of Si₃, and leaves it partly filled, with Si₂)", "on_the_relaxed_bare_face": "each element's outermost atom lies at a depth of 0.0 Å for Si and 0.7 Å for V", "note": "The lattice lengths are the unstrained crystal's, and the bare levels the strained film's.", "bare_work_function_eV": 4.45}, "fit": "2 cells of V₆Si₅(011) on 10 of Na(110), with [1-11] along [3-31], in 123.7 Å² and 172 atoms; the film is strained by +0.8% and −0.1% in the plane and +0.0% along its normal", "values": {"work_of_separation_J_per_m2": 1.23, "shortest_distance_across_A": 2.83, "contact_potential_eV": 1.5}, "standard_errors": {}, "definitions": {"work_of_separation_J_per_m2": "The energy to part the interface into two relaxed slabs, with the film still strained.", "shortest_distance_across_A": "The shortest distance between an atom of the substrate and one of the film.", "contact_potential_eV": "The film's work function less the substrate's, on the bare faces that join."}, "search": ["the learned potential PET-MAD, with D3's dispersion, relaxed 30 placings of 3 pairs of endings, and has a work of separation of 1.27 J/m² for this one", "V₆Si₅ ends, before relaxing and in one cell of its face, in Si₂, V at 0.5 Å, V₂Si at 0.9 Å, V₂Si at 1.4 Å (the cut goes through a plane of Si₃, and leaves it partly filled, with Si₂)"], "other_endings": ["in the same DFT with V₆Si₅ ending in Si, V at 0.3 Å, V₂Si at 0.7 Å, V₂Si at 1.3 Å (the cut goes through a plane of Si₂, and leaves it partly filled, with Si), which ranks 0.08 J/m² behind: contact potential +1.55 eV and work of separation 1.15 J/m², with a bare work function of 4.51 eV for V₆Si₅ and Si–Na nearest across (its joined cell's furthest atom, of Na, moved 1.16 Å)", "in the same DFT with V₆Si₅ ending in V₂Si, V at 0.4 Å, Si₂ at 0.8 Å, Si at 1.0 Å, which ranks 0.11 J/m² behind: contact potential +0.99 eV and work of separation 1.19 J/m², with a bare work function of 3.95 eV for V₆Si₅ and Si–Na nearest across (its joined cell's furthest atom, of Na, moved 1.18 Å; less sure, for a slab that may have changed form)"], "bonding": "shortest distance across 2.83 Å (Si–Na, the film's atom first); contacts within 1.17 times their covalent radii and 0.7 Å of both atoms' shortest: Si–Na 15.4 per nm² at 2.83–3.19 Å, V–Na 13.7 per nm² at 3.05–3.55 Å", "structure": {"cell_A": [[-6.038, 6.831, 0.0], [-12.076, -6.831, 0.0], [0.0, 0.0, 38.4]], "symbols": "Na Na Na Na Na Na Na Na Na Na Na Na Na Na Na Na Na Na Na Na Na Na Na Na Na Na Na Na Na Na Na Na Na Na Na Na Na Na Na Na Si V V Si V V Si V V Si Si Si V V Si V V Si V V Si Si Si V V Si V V Si V V Si Si Si V V Si V V Si V V Si Si Si V V Si V V Si V V Si Si Si V V Si V V Si V V Si Si Si V V Si V V Si V V Si Si Si V V Si V V Si V V Si Si Si V V Si V V Si V V Si Si Si V V Si V V Si V V Si Si Si V V Si V V Si V V Si Si Si V V Si V V Si V V Si Si", "substrate_atoms": 40, "positions_from_the_learned_potential_A": [[-12.08, -1.71, 7.22], [-13.28, -3.42, 10.18], [-12.06, -1.58, 13.0], [-13.8, -2.9, 15.67], [-13.28, 1.71, 7.22], [-14.49, -0.01, 10.18], [-13.43, 1.74, 12.96], [-14.28, 0.35, 16.06], [-8.45, -1.71, 7.22], [-9.66, -3.42, 10.18], [-8.46, -1.65, 13.55], [-10.29, -3.9, 16.57], [-9.66, 1.71, 7.22], [-10.87, -0.01, 10.18], [-9.78, 1.79, 13.38], [-10.87, -0.34, 16.24], [-4.83, -1.71, 7.22], [-12.08, 3.41, 10.18], [-4.83, -1.7, 12.9], [-6.11, -3.41, 15.76], [-6.04, 1.71, 7.22], [-7.24, -0.01, 10.18], [-6.27, 1.67, 13.09], [-7.87, 0.84, 16.75], [-7.24, 5.12, 7.22], [-8.45, 3.41, 10.18], [-7.25, 5.17, 13.09], [-8.42, 4.2, 16.22], [-2.41, 1.71, 7.22], [-3.62, -0.01, 10.18], [-2.61, 1.63, 13.17], [-4.64, -0.09, 16.0], [-15.7, -1.71, 7.22], [-4.83, 3.41, 10.18], [-15.79, -1.57, 13.1], [-5.08, 3.26, 15.92], [-10.87, -5.12, 7.22], [-6.04, 6.83, 10.18], [-11.03, -5.03, 13.19], [-6.05, 6.8, 16.43], [-13.01, -2.88, 31.18], [-2.84, 2.46, 30.45], [-14.74, -1.55, 30.25], [-13.84, 0.87, 30.66], [-11.99, -4.95, 30.54], [-12.17, -0.69, 30.07], [-16.2, 0.35, 30.17], [-6.12, 2.64, 29.77], [-6.07, 5.72, 29.36], [-8.06, 4.0, 29.49], [-4.25, 3.93, 29.12], [-10.53, 0.97, 28.98], [-13.64, -3.22, 28.61], [-12.72, 1.62, 28.26], [-13.74, -0.68, 28.2], [-11.26, -5.15, 28.35], [-11.41, -1.02, 27.77], [-14.98, 1.34, 27.66], [-16.05, -0.93, 27.69], [-6.14, 3.88, 27.32], [-6.17, 6.52, 26.97], [-3.53, 3.62, 26.83], [-8.67, 3.5, 26.69], [-10.63, 1.8, 26.33], [-13.59, -2.05, 25.97], [-12.6, 0.26, 25.99], [-10.65, -5.44, 25.97], [-7.81, 5.54, 25.44], [-14.92, -0.18, 25.43], [-13.92, 2.14, 25.42], [-4.83, 5.14, 25.06], [-6.78, 3.41, 24.73], [-14.95, -3.52, 24.57], [-12.29, -6.4, 24.41], [-9.3, 3.04, 24.08], [-11.47, 1.03, 23.73], [-12.53, -1.27, 23.72], [-16.05, 1.1, 23.7], [-7.18, 5.26, 23.17], [-13.73, 0.77, 23.15], [-14.79, -1.5, 23.15], [-4.88, 3.29, 22.81], [-17.0, -0.91, 22.45], [-14.31, -3.78, 22.35], [-7.38, 2.95, 22.14], [-12.35, -5.6, 21.85], [-12.32, -2.59, 21.49], [-11.35, -0.28, 21.44], [-15.45, 0.81, 21.37], [-6.53, 4.98, 20.82], [-13.67, -0.73, 20.88], [-12.67, 1.6, 20.89], [-15.64, -2.3, 20.56], [-5.52, 2.81, 20.21], [-13.61, -4.11, 20.15], [-17.06, -0.17, 19.71], [-8.06, 2.56, 19.65], [-1.19, 0.48, 19.31], [-8.23, 5.03, 19.08], [-14.8, 0.54, 19.06], [-5.94, 4.48, 18.59], [-12.53, 0.18, 18.64], [-13.6, -2.12, 18.77], [-3.48, 2.71, 18.65], [-15.8, -1.6, 17.99], [-13.01, -4.4, 17.88], [-9.99, 3.95, 31.18], [-11.9, 2.46, 30.45], [-5.68, -1.55, 30.25], [-4.78, 0.87, 30.66], [-8.97, 1.88, 30.54], [-3.12, -0.69, 30.07], [-7.14, 0.35, 30.17], [-9.14, -4.19, 29.77], [-9.09, -1.11, 29.36], [-11.07, -2.83, 29.49], [-7.27, -2.9, 29.12], [-1.47, 0.97, 28.98], [-10.62, 3.62, 28.61], [-3.67, 1.62, 28.26], [-4.69, -0.68, 28.2], [-8.24, 1.68, 28.35], [-2.35, -1.02, 27.77], [-5.92, 1.34, 27.66], [-6.99, -0.93, 27.69], [-9.16, -2.95, 27.32], [-9.19, -0.31, 26.97], [-6.54, -3.21, 26.83], [-11.69, -3.33, 26.69], [-13.65, -5.04, 26.33], [-4.53, -2.05, 25.97], [-3.55, 0.26, 25.99], [-7.63, 1.39, 25.97], [-10.83, -1.29, 25.44], [-5.86, -0.18, 25.43], [-4.86, 2.14, 25.42], [-7.85, -1.69, 25.06], [-9.8, -3.42, 24.73], [-11.93, 3.31, 24.57], [-9.27, 0.43, 24.41], [-12.32, -3.79, 24.08], [-2.41, 1.03, 23.73], [-3.47, -1.27, 23.72], [-7.0, 1.1, 23.7], [-10.2, -1.56, 23.16], [-4.67, 0.77, 23.15], [-5.73, -1.51, 23.15], [-7.89, -3.54, 22.8], [-7.94, -0.91, 22.45], [-11.29, 3.04, 22.34], [-10.4, -3.87, 22.15], [-9.32, 1.21, 21.84], [-9.3, 4.23, 21.48], [-2.28, -0.3, 21.46], [-6.38, 0.81, 21.38], [-9.57, -1.84, 20.82], [-4.6, -0.73, 20.87], [-3.58, 1.58, 20.91], [-6.58, -2.31, 20.56], [-8.58, -3.99, 20.16], [-10.58, 2.7, 20.12], [-7.98, -0.11, 19.75], [-11.11, -4.31, 19.71], [-10.25, 0.46, 19.25], [-11.25, -1.84, 19.0], [-5.69, 0.58, 19.05], [-8.92, -2.16, 18.6], [-3.43, 0.18, 18.62], [-4.53, -2.13, 18.76], [-12.57, 2.72, 18.66], [-6.7, -1.57, 18.02], [-10.08, 2.44, 17.8]], "relaxed_positions_A": [[-12.08, -1.71, 7.22], [-13.28, -3.42, 10.18], [-12.07, -1.57, 12.96], [-13.8, -2.86, 15.64], [-13.28, 1.71, 7.22], [-14.49, -0.01, 10.18], [-13.43, 1.75, 12.91], [-14.28, 0.45, 16.07], [-8.45, -1.71, 7.22], [-9.66, -3.42, 10.18], [-8.47, -1.64, 13.38], [-10.41, -3.75, 16.45], [-9.66, 1.71, 7.22], [-10.87, -0.01, 10.18], [-9.79, 1.81, 13.24], [-10.82, -0.23, 16.2], [-4.83, -1.71, 7.22], [-12.08, 3.41, 10.18], [-4.82, -1.65, 12.85], [-6.11, -3.31, 15.73], [-6.04, 1.71, 7.22], [-7.24, -0.01, 10.18], [-6.25, 1.69, 13.02], [-7.85, 0.85, 16.73], [-7.24, 5.12, 7.22], [-8.45, 3.41, 10.18], [-7.25, 5.2, 13.04], [-8.43, 4.17, 16.17], [-2.41, 1.71, 7.22], [-3.62, -0.01, 10.18], [-2.6, 1.68, 13.11], [-4.63, 0.0, 16.0], [-15.7, -1.71, 7.22], [-4.83, 3.41, 10.18], [-15.77, -1.55, 12.98], [-5.07, 3.39, 15.82], [-10.87, -5.12, 7.22], [-6.04, 6.83, 10.18], [-11.05, -5.04, 13.12], [-5.97, 6.83, 16.49], [-13.03, -2.89, 31.25], [-2.86, 2.45, 30.52], [-14.75, -1.56, 30.32], [-13.85, 0.86, 30.73], [-12.01, -4.96, 30.61], [-12.19, -0.7, 30.14], [-16.21, 0.34, 30.24], [-6.14, 2.63, 29.84], [-6.09, 5.71, 29.43], [-8.07, 3.99, 29.56], [-4.27, 3.92, 29.19], [-10.54, 0.96, 29.04], [-13.65, -3.23, 28.68], [-12.74, 1.61, 28.33], [-13.76, -0.69, 28.27], [-11.28, -5.17, 28.42], [-11.43, -1.03, 27.84], [-15.0, 1.33, 27.73], [-16.06, -0.94, 27.76], [-6.16, 3.87, 27.39], [-6.19, 6.51, 27.04], [-3.54, 3.61, 26.9], [-8.69, 3.49, 26.76], [-10.65, 1.78, 26.4], [-13.61, -2.06, 26.04], [-12.62, 0.25, 26.06], [-10.67, -5.46, 26.04], [-7.83, 5.53, 25.51], [-14.93, -0.19, 25.5], [-13.94, 2.12, 25.49], [-4.84, 5.13, 25.13], [-6.8, 3.4, 24.8], [-14.97, -3.53, 24.64], [-12.3, -6.41, 24.48], [-9.32, 3.03, 24.15], [-11.49, 1.02, 23.8], [-12.55, -1.28, 23.79], [-16.07, 1.08, 23.77], [-7.18, 5.24, 23.22], [-13.75, 0.75, 23.2], [-14.8, -1.52, 23.2], [-4.89, 3.27, 22.86], [-17.0, -0.96, 22.5], [-14.31, -3.81, 22.39], [-7.4, 2.91, 22.18], [-12.38, -5.66, 21.85], [-12.33, -2.62, 21.52], [-11.36, -0.34, 21.49], [-15.46, 0.78, 21.43], [-6.54, 4.95, 20.85], [-13.67, -0.73, 20.93], [-12.65, 1.57, 20.93], [-15.61, -2.36, 20.55], [-5.54, 2.77, 20.28], [-13.61, -4.12, 20.16], [-17.03, -0.19, 19.7], [-8.08, 2.58, 19.68], [-1.16, 0.47, 19.39], [-8.18, 5.02, 18.99], [-14.75, 0.49, 19.09], [-5.88, 4.41, 18.63], [-12.49, 0.17, 18.65], [-13.6, -2.12, 18.82], [-3.5, 2.74, 18.69], [-15.81, -1.58, 17.98], [-13.04, -4.42, 17.87], [-10.01, 3.94, 31.25], [-11.91, 2.45, 30.52], [-5.7, -1.56, 30.32], [-4.8, 0.86, 30.73], [-8.99, 1.87, 30.61], [-3.13, -0.7, 30.14], [-7.16, 0.34, 30.24], [-9.16, -4.2, 29.84], [-9.11, -1.12, 29.43], [-11.09, -2.84, 29.56], [-7.28, -2.91, 29.19], [-1.49, 0.96, 29.04], [-10.63, 3.6, 28.68], [-3.68, 1.61, 28.33], [-4.7, -0.69, 28.27], [-8.26, 1.67, 28.42], [-2.37, -1.03, 27.84], [-5.94, 1.33, 27.73], [-7.0, -0.94, 27.76], [-9.18, -2.96, 27.39], [-9.21, -0.32, 27.04], [-6.56, -3.22, 26.9], [-11.71, -3.34, 26.76], [-13.66, -5.05, 26.4], [-4.55, -2.06, 26.04], [-3.56, 0.25, 26.06], [-7.65, 1.38, 26.04], [-10.85, -1.3, 25.51], [-5.88, -0.19, 25.5], [-4.88, 2.12, 25.49], [-7.86, -1.7, 25.13], [-9.82, -3.43, 24.8], [-11.95, 3.3, 24.64], [-9.29, 0.42, 24.48], [-12.34, -3.8, 24.15], [-2.43, 1.02, 23.8], [-3.49, -1.28, 23.79], [-7.01, 1.08, 23.77], [-10.2, -1.59, 23.21], [-4.69, 0.75, 23.2], [-5.75, -1.53, 23.2], [-7.91, -3.56, 22.85], [-7.95, -0.96, 22.49], [-11.29, 3.02, 22.38], [-10.42, -3.91, 22.18], [-9.36, 1.17, 21.85], [-9.31, 4.21, 21.5], [-2.3, -0.36, 21.51], [-6.4, 0.77, 21.44], [-9.57, -1.87, 20.83], [-4.61, -0.73, 20.91], [-3.57, 1.56, 20.94], [-6.55, -2.37, 20.55], [-8.59, -4.05, 20.22], [-10.58, 2.69, 20.14], [-7.95, -0.14, 19.72], [-11.13, -4.27, 19.72], [-10.22, 0.45, 19.33], [-11.2, -1.85, 18.87], [-5.65, 0.54, 19.08], [-8.86, -2.29, 18.63], [-3.39, 0.17, 18.63], [-4.51, -2.13, 18.81], [-12.58, 2.75, 18.7], [-6.69, -1.53, 18.02], [-10.1, 2.42, 17.81]], "largest_force_eV_per_A": 0.048}, "notes_on_the_results": {"warnings": ["The joined cell has rearranged, moving an atom of Na in Na by 1.2 Å, and another search could end elsewhere."]}, "run_times": ["structure search with the learned potential PET-MAD and D3 (172 atoms): 318 s on 16 vCPUs (AMD EPYC).", "r²SCAN+rVV10 relaxation of a slab in our DFT code, 7 runs (40 to 172 atoms): 34 to 546 s each on 16 vCPUs (AMD EPYC, Intel Xeon).", "r²SCAN+rVV10 single point of a slab in our DFT code, 3 runs (172 atoms): 169 to 272 s each on 60 vCPUs (AMD EPYC, Intel Xeon).", "r²SCAN+rVV10 single point of a slab in our DFT code, 4 runs (40 to 132 atoms): 30 to 204 s each on 16 vCPUs (AMD EPYC)."]}